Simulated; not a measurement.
{"layers_of": "H", "formula": "H", "series": "Only the coverage changes.", "face": "tetragonal MoSi₂(110)", "about": "Part of a network of reactions for the thermal atomic layer deposition of MoSi2 on itself. The slab was cut from the crystal at rev-vdW-DF2's lattice (a = 3.215, c = 7.867 Å), and is 6.8 Å thick, with its lowest 50% of atoms held and Mo and Si outermost. In rev-vdW-DF2 its surface energy is 8% above that of the lowest face that was tried, (112), at chemical potentials midway between those of the film's equilibria with its two neighbouring solids. In rev-vdW-DF2's tests of this slab with Cl, CO and an adatom, a finer k-mesh than the energies' moved an energy of adsorption by up to 0.005 eV (0.2%), a wider cell (where the site was the same) by 0.007 eV (0.3%), and more held layers by 0.04 eV (2.1%), where the percentages are of those energies' mean size. The film is taken to be this form of the crystal, though it may grow in another, or be amorphous.", "method": "Plane-wave PAW DFT in our DFT code. rev-vdW-DF2 made the structures and vibrations, from starts that learned potentials proposed, and r²SCAN+rVV10, optB88-vdW and RPBE are single points on those structures. optB88-vdW is close kin to rev-vdW-DF2, so their agreement shows little. RPBE has no dispersion, so it binds large fragments too weakly, to the slab and to each other. A star marks what is adsorbed. Energies are electronic, with no zero-point energy unless they say so. PET-MAD ran with D3 dispersion. The slab is Mo28Si56, with its lowest 42 atoms held, in a cell of 1.25 nm² by 22.5 Å, with a dipole correction. Its k-mesh is 2×2 shifted for structures and 3×3 for energies, which are extrapolated from a Gaussian smearing of 0.2 eV. Each energy had a search for lower electronic states. rev-vdW-DF2's also tested for a magnet, and the other methods have spin only where it found one. Each layer is the lowest that was found with every copy whole and touching the slab, and with no atom of the slab over about 1.8 Å from its site. It has to repeat with the cell, so an order that doesn't fit is missed. Copies may not come within bonding distance, of about 1.25 single bonds, except by metal, Si or B atoms, or as bare P. Nothing here tests a layer against breaking up, or against a compound of the film.", "known_errors": ["Against 9 binding energies of H, O and small molecules on Ru, Rh and Ir, derived from measurements, the mean absolute error was 0.33 eV (29% of the mean size) in rev-vdW-DF2, 0.49 (43%) in r²SCAN+rVV10, 0.33 (29%) in optB88-vdW and 0.29 (25%) in RPBE. In rev-vdW-DF2, all of them were too strong. RPBE's error is mostly that of NH₃ and two alkanes, which it binds too weakly or not at all. In rev-vdW-DF2, 7 differences between them of over 0.2 eV (0.61 on average) were 25% off, and 100% had the right sign. So rev-vdW-DF2 missed our pass mark (0.2 eV and 25%, with differences under 50% off and 85% right in sign). Trends between faces are barely tested. No measured case had a halogen, a precursor or a large ligand, or was on Mo or a compound.", "Against the 7 densest layers seen in vacuum on Ru and Rh, the mean absolute error was 0.10 of a layer (17% of the mean size) in rev-vdW-DF2, 0.14 (23%) in r²SCAN+rVV10, 0.10 (17%) in optB88-vdW and 0.08 (14%) in RPBE. Ours end where one more molecule binds by under 30 kT, partly at assumed temperatures, and Cl's and Br's were 56% and 31% too dense in rev-vdW-DF2, though slow sticking may limit the measured ones. Against 2 measured falls of binding with coverage on Ru, the mean absolute error was 0.18 eV (41% of the mean size) in rev-vdW-DF2, 0.15 (34%) in r²SCAN+rVV10, 0.18 (40%) in optB88-vdW and 0.07 (16%) in RPBE. So rev-vdW-DF2 met our pass mark (20% in the layers, and 0.2 eV and 50% in the falls). No measured case was of a large ligand, or on Mo or a compound.", "For 42 random fragments and faces, a search twice as long from another seed differed by 0.010 eV a copy on average over 216 counts (4% of their mean change with coverage), and 0.24 at worst, where no atom of the slab had moved by over 0.8 Å. Where one had, it was 0.037 eV a copy on average over 69 counts (11% of their mean change with coverage), and 0.23 at worst.", "In 54 random cases with no spin in the narrower cells, VASP's r²SCAN+rVV10 gave the changes in a copy's mean energy with coverage within 0.011 eV of this program's on average (2.4% of their mean size), and 0.05 eV at worst."], "search": "At each count the learned potential PET-MAD began 64 to 112 relaxations, of ordered and random arrangements and of changes to the lowest. Another learned potential also ranked the lowest, with short anneals. DFT relaxed up to 4 of each count, and a lower one may exist.", "reaction": "½ H2(g) → H*", "how_to_read": "A further copy's energy is the mean for those added since the row before. Structures have z from the clean slab's highest atom. Only the last listed copy vibrates, with everything else still, and it needn't be a typical one.", "clean_face_in_rev-vdW-DF2": {"sides_Å": [[12.02, 0.0], [-6.0, 10.42]], "repeats_of_its_smallest_cell": 7, "work_function_eV": 4.45, "highest_atoms_Å": "Si -1.30 7.20 -2.26; Si -4.73 10.17 -2.26; Si 2.13 4.22 -2.26; Si 2.99 8.68 -2.26; Si 5.56 1.24 -2.26; Si 6.42 5.71 -2.26; Si 9.86 2.73 -2.26; Si 0.45 9.17 -2.26; Si 3.02 1.73 -2.26; Si 3.88 6.20 -2.26; Si 10.75 0.25 -2.26; Si 7.31 3.22 -2.26; Si -3.84 7.69 -2.26; Si -0.41 4.71 -2.26; Mo -2.14 9.67 -2.31; Mo 0.43 2.23 -2.31; Mo 1.29 6.70 -2.31; Mo 8.16 0.74 -2.31; Mo 4.72 3.72 -2.31; Mo 5.58 8.19 -2.31; Mo -3.00 5.21 -2.31; Si -0.90 9.43 0.00; Si 1.68 1.99 0.00; Si 2.54 6.45 0.00; Si 9.40 0.50 0.00; Si 5.97 3.48 0.00; Si 6.83 7.94 0.00; Si -1.76 4.97 0.00; Si 0.04 6.94 0.00; Si -3.39 9.92 0.00; Si 3.48 3.96 0.00; Si 4.34 8.43 0.00; Si 6.91 0.99 0.00; Si 7.77 5.45 0.00; Si -0.82 2.48 0.00; Mo -2.57 7.44 -0.11; Mo 0.00 0.00 -0.11; Mo 0.86 4.46 -0.11; Mo 1.72 8.93 -0.11; Mo 4.29 1.49 -0.11; Mo 5.15 5.95 -0.11; Mo 8.59 2.98 -0.11"}, "layers": [{"copies": 1, "per_nm²": 0.8, "each_further_copy_eV": {"rev-vdW-DF2": -0.23, "r²SCAN+rVV10": -0.24, "optB88-vdW": -0.22, "RPBE": -0.09, "range": "0.15 eV, 77% of their mean size (0.02 eV without RPBE)", "signs": "agree"}, "in_rev-vdW-DF2": {"copies_by_their_bonds": {"H to 1 Mo": 1}, "bonds_to_the_slab_Å": {"H–Mo": "1.76"}, "mean_bader_charge_e": -0.34, "work_function_eV": 4.63, "largest_move_of_a_slab_atom_Å": 0.04, "the_last_copy's_wavenumbers_cm-1": "258 316 1667", "structure_Å": "H 7.74 -1.48 1.69"}}, {"copies": 3, "per_nm²": 2.4, "each_further_copy_eV": {"rev-vdW-DF2": -0.26, "r²SCAN+rVV10": -0.31, "optB88-vdW": -0.21, "RPBE": -0.12, "range": "0.19 eV, 84% of their mean size (0.10 eV without RPBE)", "signs": "agree"}, "mean_of_all_copies_eV": {"rev-vdW-DF2": -0.25, "r²SCAN+rVV10": -0.29, "optB88-vdW": -0.21, "RPBE": -0.11}, "in_rev-vdW-DF2": {"copies_by_their_bonds": {"H to 1 Mo and 1 Si": 2, "H to 1 Mo": 1}, "bonds_to_the_slab_Å": {"H–Mo": "1.75 to 1.84", "H–Si": "1.77 to 1.81"}, "to_the_nearest_other_copy_Å": "2.08 to 2.27", "mean_bader_charge_e": -0.4, "work_function_eV": 4.61, "largest_move_of_a_slab_atom_Å": 0.11, "the_last_copy_is_bonded": "H to 1 Mo and 1 Si", "the_last_copy's_wavenumbers_cm-1": "575 847 1483", "structure_Å": "H 1.46 10.26 1.20; H 8.43 3.62 1.56; H 8.87 1.63 1.17"}}, {"copies": 7, "per_nm²": 5.6, "each_further_copy_eV": {"rev-vdW-DF2": -0.25, "r²SCAN+rVV10": -0.26, "optB88-vdW": -0.23, "RPBE": -0.1, "range": "0.16 eV, 76% of their mean size (0.03 eV without RPBE)", "signs": "agree"}, "mean_of_all_copies_eV": {"rev-vdW-DF2": -0.25, "r²SCAN+rVV10": -0.27, "optB88-vdW": -0.23, "RPBE": -0.11}, "in_rev-vdW-DF2": {"copies_by_their_bonds": {"H to 1 Mo": 4, "H to 1 Mo and 1 Si": 3}, "bonds_to_the_slab_Å": {"H–Mo": "1.75 to 1.84", "H–Si": "1.79 to 1.85"}, "to_the_nearest_other_copy_Å": "2.23 to 3.63", "mean_bader_charge_e": -0.38, "work_function_eV": 5.18, "largest_move_of_a_slab_atom_Å": 0.15, "the_last_copy_is_bonded": "H to 1 Mo", "the_last_copy's_wavenumbers_cm-1": "332 363 1686", "structure_Å": "H 8.74 1.85 1.32; H 0.88 4.51 1.67; H 5.13 5.90 1.67; H -2.31 6.09 1.21; H 2.42 10.07 1.25; H 8.32 4.22 1.25; H -0.10 -0.04 1.67"}}, {"copies": 10, "per_nm²": 8.0, "each_further_copy_eV": {"rev-vdW-DF2": -0.3, "r²SCAN+rVV10": -0.32, "optB88-vdW": -0.27, "RPBE": -0.16, "range": "0.16 eV, 61% of their mean size (0.05 eV without RPBE)", "signs": "agree"}, "mean_of_all_copies_eV": {"rev-vdW-DF2": -0.27, "r²SCAN+rVV10": -0.29, "optB88-vdW": -0.24, "RPBE": -0.12}, "in_rev-vdW-DF2": {"copies_by_their_bonds": {"H to 1 Mo": 6, "H to 1 Mo and 1 Si": 4}, "bonds_to_the_slab_Å": {"H–Mo": "1.75 to 1.83", "H–Si": "1.77 to 1.87"}, "to_the_nearest_other_copy_Å": "2.07 to 4.03", "mean_bader_charge_e": -0.35, "work_function_eV": 5.41, "largest_move_of_a_slab_atom_Å": 0.16, "the_last_copy_is_bonded": "H to 1 Mo and 1 Si", "the_last_copy's_wavenumbers_cm-1": "504 566 1471", "structure_Å": "H 4.07 1.49 1.65; H 5.58 9.86 1.56; H 5.45 5.84 1.66; H 0.71 1.13 1.20; H 1.01 3.30 1.30; H 0.69 5.68 1.28; H -2.45 7.40 1.66; H 8.31 2.89 1.66; H 1.11 7.86 1.28; H 2.43 9.91 1.30"}}, {"copies": 14, "per_nm²": 11.2, "each_further_copy_eV": {"rev-vdW-DF2": -0.25, "r²SCAN+rVV10": -0.32, "optB88-vdW": -0.18, "RPBE": -0.13, "range": "0.19 eV, 86% of their mean size (0.14 eV without RPBE)", "signs": "agree"}, "mean_of_all_copies_eV": {"rev-vdW-DF2": -0.26, "r²SCAN+rVV10": -0.29, "optB88-vdW": -0.22, "RPBE": -0.13}, "in_rev-vdW-DF2": {"copies_by_their_bonds": {"H to 1 Mo and 1 Si": 9, "H to 1 Mo": 5}, "bonds_to_the_slab_Å": {"H–Mo": "1.75 to 1.84", "H–Si": "1.75 to 1.86"}, "to_the_nearest_other_copy_Å": "1.99 to 2.41", "mean_bader_charge_e": -0.38, "work_function_eV": 4.95, "largest_move_of_a_slab_atom_Å": 0.17, "the_last_copy_is_bonded": "H to 1 Mo", "the_last_copy's_wavenumbers_cm-1": "373 627 1588", "structure_Å": "H 1.61 5.43 1.30; H -2.63 8.44 1.38; H 0.81 1.10 1.21; H 8.28 4.27 1.22; H 5.92 5.77 1.54; H 2.44 10.00 1.26; H 3.91 2.00 1.53; H 8.87 1.86 1.32; H 3.97 6.16 1.36; H 1.94 7.71 1.27; H 4.55 0.11 1.17; H 0.22 3.46 1.26; H -2.39 6.18 1.22; H -7.13 10.55 1.40"}}, {"copies": 17, "per_nm²": 13.6, "each_further_copy_eV": {"rev-vdW-DF2": -0.07, "r²SCAN+rVV10": -0.08, "optB88-vdW": -0.03, "RPBE": 0.08, "range": "0.16 eV, of values near zero (0.05 eV without RPBE)", "signs": "differ, but only by RPBE's"}, "mean_of_all_copies_eV": {"rev-vdW-DF2": -0.23, "r²SCAN+rVV10": -0.26, "optB88-vdW": -0.19, "RPBE": -0.09}, "in_rev-vdW-DF2": {"copies_by_their_bonds": {"H to 1 Mo and 1 Si": 14, "H to 1 Mo": 3}, "bonds_to_the_slab_Å": {"H–Mo": "1.75 to 1.83", "H–Si": "1.73 to 1.88"}, "to_the_nearest_other_copy_Å": "2.01 to 2.40", "mean_bader_charge_e": -0.4, "work_function_eV": 4.68, "largest_move_of_a_slab_atom_Å": 0.17, "the_last_copy_is_bonded": "H to 1 Mo and 1 Si", "the_last_copy's_wavenumbers_cm-1": "645 802 1461", "structure_Å": "H -0.26 1.19 1.25; H 6.29 9.28 1.29; H 0.38 4.01 1.58; H 7.87 2.00 1.31; H 1.42 10.10 1.29; H 9.29 3.94 1.30; H 3.50 0.42 1.20; H 5.94 6.99 1.25; H 3.98 2.79 1.21; H 1.63 5.53 1.20; H -2.25 6.18 1.24; H 1.98 7.77 1.28; H -3.78 7.68 1.39; H 5.52 1.24 1.37; H -1.79 8.52 1.19; H 3.96 6.21 1.40; H 5.47 4.67 1.20"}}, {"copies": 21, "per_nm²": 16.8, "mean_of_all_copies_eV": {"rev-vdW-DF2": -0.16, "r²SCAN+rVV10": -0.19, "optB88-vdW": -0.14, "RPBE": -0.03}, "in_rev-vdW-DF2": {"copies_by_their_bonds": {"H to 1 Mo and 1 Si": 13, "H to 1 Mo": 6, "H to 1 Si": 2}, "bonds_to_the_slab_Å": {"H–Mo": "1.71 to 1.85", "H–Si": "1.49 to 1.88"}, "to_the_nearest_other_copy_Å": "1.86 to 2.42", "mean_bader_charge_e": -0.39, "work_function_eV": 4.65, "largest_move_of_a_slab_atom_Å": 0.82, "the_last_copy_is_bonded": "H to 1 Mo and 1 Si", "the_last_copy's_wavenumbers_cm-1": "675 1036 1396", "structure_Å": "H 7.46 5.62 2.27; H 5.30 2.62 1.08; H 2.06 7.61 1.19; H 1.97 4.24 1.38; H 8.38 4.09 1.33; H 3.59 1.87 1.55; H -3.30 7.57 1.61; H 0.43 5.75 1.19; H 5.90 9.74 1.52; H 7.72 1.90 1.19; H 2.52 9.98 1.18; H -2.06 6.12 1.19; H 0.60 9.15 1.41; H 9.79 2.70 1.35; H -1.69 8.42 1.22; H 0.06 3.44 1.27; H 4.74 0.27 1.24; H -3.49 9.96 1.95; H -0.29 1.24 1.21; H 5.08 6.54 1.58; H 4.35 4.78 1.14"}}, {"copies": 28, "per_nm²": 22.4, "mean_of_all_copies_eV": {"rev-vdW-DF2": -0.1, "r²SCAN+rVV10": -0.14, "optB88-vdW": -0.07, "RPBE": 0.04}, "in_rev-vdW-DF2": {"copies_by_their_bonds": {"H to 1 Mo and 1 Si": 14, "H to 1 Si": 7, "H to 1 Mo": 7}, "bonds_to_the_slab_Å": {"H–Mo": "1.75 to 1.81", "H–Si": "1.50 to 1.75"}, "to_the_nearest_other_copy_Å": "2.14 to 2.30", "mean_bader_charge_e": -0.44, "work_function_eV": 4.82, "largest_move_of_a_slab_atom_Å": 0.14, "the_last_copy_is_bonded": "H to 1 Mo and 1 Si", "the_last_copy's_wavenumbers_cm-1": "754 962 1510", "structure_Å": "H 9.54 0.48 1.62; H 0.04 3.42 1.14; H -0.37 1.28 1.14; H 6.11 3.45 1.62; H -3.39 6.39 1.14; H 1.35 10.21 1.14; H 0.49 5.74 1.14; H 5.19 9.37 1.14; H 1.82 1.96 1.62; H 2.01 4.24 1.30; H 6.30 5.73 1.30; H -1.42 7.22 1.30; H -4.85 10.20 1.30; H 2.87 8.71 1.30; H 5.44 1.27 1.30; H 3.92 2.76 1.14; H 4.33 4.90 1.14; H 6.97 7.92 1.62; H 4.78 7.23 1.14; H 3.47 0.44 1.14; H -2.94 8.72 1.14; H 2.68 6.43 1.62; H -0.75 9.41 1.62; H 0.90 7.88 1.14; H 7.77 1.93 1.14; H -1.61 4.94 1.62; H 9.74 2.75 1.30; H 8.22 4.25 1.14"}}, {"copies": 30, "per_nm²": 24.0, "each_further_copy_eV": {"rev-vdW-DF2": 1.12, "r²SCAN+rVV10": 1.25, "optB88-vdW": 1.13, "RPBE": 1.27, "range": "0.15 eV, 13% of their mean size (0.13 eV without RPBE)", "signs": "agree"}, "mean_of_all_copies_eV": {"rev-vdW-DF2": -0.02, "r²SCAN+rVV10": -0.05, "optB88-vdW": 0.01, "RPBE": 0.12}, "in_rev-vdW-DF2": {"copies_by_their_bonds": {"H to 1 Mo and 1 Si": 13, "H to 1 Mo": 8, "H to 1 Si": 7, "H to 2 Mo and 1 Si": 1, "H to 2 Mo": 1}, "bonds_to_the_slab_Å": {"H–Mo": "1.72 to 1.90", "H–Si": "1.50 to 1.87"}, "to_the_nearest_other_copy_Å": "1.82 to 2.64", "copies_under_a_slab_atom": 2, "mean_bader_charge_e": -0.42, "work_function_eV": 4.54, "largest_move_of_a_slab_atom_Å": 0.68, "the_last_copy_is_bonded": "H to 1 Mo and 1 Si", "the_last_copy's_wavenumbers_cm-1": "760 988 1476", "structure_Å": "H 2.65 6.42 1.57; H 0.24 3.77 1.51; H -1.63 4.99 2.12; H -1.47 7.21 1.38; H -1.95 5.79 -0.89; H 2.87 8.72 1.33; H 4.31 4.89 1.14; H -0.76 9.39 1.65; H -3.38 6.33 1.12; H 1.89 1.91 2.10; H 9.48 2.81 1.49; H -0.34 1.34 1.12; H 4.78 7.23 1.16; H 3.96 2.74 1.19; H 1.36 10.22 1.17; H -2.95 8.71 1.16; H 8.15 4.21 1.19; H 1.20 1.21 -1.02; H 6.28 5.74 1.33; H 3.50 0.43 1.18; H 9.57 0.49 1.64; H 6.10 3.46 1.67; H 6.99 7.92 1.62; H 5.31 1.28 1.40; H -5.00 10.22 1.43; H 7.75 1.94 1.13; H 5.19 9.39 1.14; H 1.99 4.28 1.38; H 0.54 5.78 1.14; H 0.91 7.89 1.17"}}], "denser_layers": "The search stopped at our limit of 24 copies a nm². The last rows may lie past any real saturation.", "whether_the_methods_agree_on_further_copies": {"margin_eV": 0.05, "on_each_member's_sign": {"agree": 6, "disagree": 1}, "on_each_pair's_order": {"agree": 11, "disagree": 1, "too_close_to_tell": 9}}, "doubts": ["Some of these results are doubtful; see the notes after them."], "notes_on_the_results": {"doubts": ["With 21 in the cell, atoms of the slab move by up to 0.8 Å, which the listed structures don't show. So those energies include a lifting of atoms or a rebuilding of the face, which wasn't searched for itself. They can lie several eV a cell above the lowest, so no further copy's energy is listed between such a row and the next."]}, "run_times": ["a search for a fragment's layers with the learned potential PET-MAD (114 atoms): 1,679 s on 16 vCPUs (AMD EPYC).", "anneals by molecular dynamics, and relaxations with a learned potential, and not DFT, 9 runs (85 to 114 atoms): 34 to 143 s each on one shared H100.", "relaxations with a learned potential, and not DFT, 9 runs (85 to 114 atoms): 1 to 3 s each on one shared H100.", "rev-vdW-DF2 relaxation of a slab in our DFT code, 36 runs (84 to 114 atoms): 23 to 258 s each on 16 vCPUs (AMD EPYC, Intel Xeon).", "rev-vdW-DF2 single point on a slab in our DFT code, with a search for lower electronic states, 11 runs (84 to 114 atoms): 35 to 644 s each on 16 vCPUs (AMD EPYC, Intel Xeon).", "r²SCAN+rVV10 single point on a slab in our DFT code, with a search for lower electronic states, 10 runs (84 to 114 atoms): 109 to 512 s each on 16 vCPUs (AMD EPYC, Intel Xeon).", "optB88-vdW single point on a slab in our DFT code, with a search for lower electronic states, 10 runs (84 to 114 atoms): 42 to 96 s each on 16 vCPUs (AMD EPYC, Intel Xeon).", "RPBE single point on a slab in our DFT code, with a search for lower electronic states, 10 runs (84 to 114 atoms): 30 to 109 s each on 16 vCPUs (AMD EPYC, Intel Xeon).", "rev-vdW-DF2 force constants of an adsorbate by finite differences in our DFT code, 9 runs (85 to 114 atoms): 60 to 283 s each on 16 vCPUs (AMD EPYC, Intel Xeon)."]}